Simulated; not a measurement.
{"formula": "CdAl2Te4", "space_group": "I-4", "property": "point defect", "of": {"defect": "interstitial Te"}, "method": {"name": "r²SCAN+rVV10 supercell at one k-point, searched from several starting structures in PBEsol, corrected for its size, and set against HSE06's band edges", "program": "VASP 6.6.1, with our DFT code for the band edges and the permittivity, and pydefect 0.10.1 for the correction"}, "notes": ["Charges from +4 to −2 were calculated, in a supercell of 56 atoms whose images lie 12.4 Å apart. There, at one mean-value k-point, away from Γ, VASP relaxed 23 defect structures with PBEsol, and then, with r²SCAN+rVV10, the best at each charge that the defect held. A relaxation stops, often at its first step in the second functional, once it is predicted to gain under 4 meV more in the first or 8 meV in the second, and that gain is counted. One that runs out of steps may have up to 50 meV left. The size correction (after Kumagai and Oba) uses a static permittivity of 9.5 to 9.6 by axis.", "The remaining notes are on the crystal's structure and ground state.", "The gap in r²SCAN+rVV10 is typically 20 to 30% too narrow, by our tests.", "With spin–orbit coupling a gap in r²SCAN+rVV10 is usually too narrow, so it needn't be nearer the real one than the gap without."], "caution": "Some of these results are doubtful; see the notes after them.", "structure": {"cell": {"a": 6.193, "c": 11.782}, "sites": [["Cd", "2a", 0, 0, 0], ["Al", "2b", 0, 0, 0.5], ["Al", "2c", 0, 0.5, 0.25], ["Te", "8g", 0.2261, 0.2455, 0.6378]], "relaxed_in": "r²SCAN+rVV10", "starting_structure": "a calculated one from the Materials Project"}, "values": {"host_band_gap_eV": 2.57, "stable_charges": [2, 1, 0, -2], "further_charges_may_be_stable": true, "transition_levels": [{"charges": "+2/+1", "above_valence_band_eV": 0.64, "below_conduction_band_eV": 1.94}, {"charges": "+1/0", "above_valence_band_eV": 0.7, "below_conduction_band_eV": 1.88}, {"charges": "0/-2", "above_valence_band_eV": 2.18, "below_conduction_band_eV": 0.39}], "formation_energy_with_fermi_level_at_valence_band_top_eV": {"+4": 1.5, "+3": 1.02, "+2": 0.75, "+1": 1.38, "0": 2.08, "-1": 4.34, "-2": 6.44}, "formation_energy_with_fermi_level_in_mid_gap_eV": 2.08, "growth_for_these_energies": {"favours_the_defect": "most", "chemical_potentials_from_elements_at_0_K_eV": {"Te": 0.0}, "in_equilibrium_with": ["elemental Te"]}, "opposite_growth": {"chemical_potentials_from_elements_at_0_K_eV": {"Te": -0.95}, "in_equilibrium_with": ["elemental Al", "solid CdTe from the Materials Project"], "adds_to_formation_energy_eV": 0.95}, "unpaired_electrons": {"+2": 0, "+1": 1, "0": 0, "-2": 0}, "capture_of_a_carrier": {"charge_before": 1, "captures": "electron", "zero_phonon_line_eV": 1.88, "relaxation_energy_eV": 0.39, "mean_phonon_energy_meV": 18, "huang_rhys_factor": 21.4, "classical_barrier_to_nonradiative_capture_eV": 1.43, "emission_peak_if_radiative_eV": 1.49, "emission_width_at_300_K_eV": 0.34}}, "ground_state": {"method": "r²SCAN+rVV10", "program": "our DFT code", "energy_above_hull_meV_per_atom": 0, "magnetic_order": "none"}, "notes_on_the_results": {"notes": ["Aligned by the mean electrostatic potential, HSE06's valence-band top lies 0.25 eV below r²SCAN+rVV10's, and its conduction-band bottom 0.12 eV above r²SCAN+rVV10's, whose gap is 2.20 eV with the supercell's settings. These values leave out spin–orbit coupling, which narrows the ground state's gap by 0.26 eV. Unless it is said below, a deep level stays put while those edges move, so its depth changes by that edge's shift.", "The level (0/−2) takes more than one electron at once, but there the charge −1 lies 0.08 eV higher, so near that a negative U isn't shown.", "At a charge of −2, it has 2 Al at 2.59 Å and 1 Cd at 2.74 Å, and 2 Te atoms have moved 0.7 to 1.0 Å away from it. At a charge of 0, it has 1 Al at 2.63 Å and 2 Te at 2.73 to 3.14 Å, and one Te atom has moved 1.5 Å away from it. At a charge of +1, with one unpaired electron and 51% of the atoms' spin on one Te, it has 3 Te at 2.77 to 3.28 Å and 1 Al at 2.80 Å, and one Te atom has moved 1.3 Å away from it. At a charge of +2, it has 3 Te at 2.84 to 2.96 Å.", "At a charge of +4 it or the atoms near it can rearrange, but the best such structure that was found misses being stable by 0.76 eV where it comes nearest: it has 4 Te at 2.93 to 3.00 Å.", "At a charge of +1 the defect can capture an electron from the conduction-band bottom, which frees 1.88 eV. The atoms then move, by 7.9 amu^½ Å in mass-weighted distance, and give 0.39 eV to phonons, so the emission peaks at 1.49 eV. Of that relaxation, 0.05 eV is the correction for the cell's size, mostly for the ions' polarisation beyond it. The motion and its forces are only those within the cell. By the forces that set off that motion, the phonons' mean energy is 18 meV, and so the Huang–Rhys factor is 21. That makes the band 0.20 eV wide at half its height in the cold, and 0.34 eV at 300 K. The two states' parabolas cross 1.4 eV up, which is the classical barrier to capture without light. Any error in HSE06's gap passes into these energies. Stiff modes rule the phonons' mean energy, so the Huang–Rhys factor is a lower bound. In our tests in GaN, this method's emission peaks were 0.15 to 0.9 eV too low.", "The size correction reaches 3.2 eV, so the energy at a charge of +4 and +3 is less sure. The charge +1 is stable by only 0.03 eV, which is within this method's error, so it may not be stable at all. Each charge's spin was chosen at a k-point that splits degenerate levels, and in PBEsol unless another came close there, so a higher one may be the true one. Only its likeliest places were calculated, so a lower one may have been missed. Only the nearest neighbours are listed, so longer bonds may be left out. HSE06 often makes so wide a gap too narrow, by a few tenths of an eV or, in the widest, by over 2 eV, so levels may lie further from one edge or both than is given, and one just inside the true gap may be missed. The edges' error also passes into the formation energies of charged states, and of those with a shallow or localised carrier."], "on_the_method": {"known_error": "This sort of defect wasn't checked systematically, but donors' levels deeper than 0.1 eV were 0.4 eV from measured ones on average, and anion vacancies' 0.6 eV; formation energies were 0.5 eV off for Schottky and Frenkel pairs, nearly all in halides, and a like calculation of neutral oxygen vacancies was 0.8 eV off."}}, "run_times": {"this_property": ["Our DFT code, r²SCAN single point, 2 runs (7 atoms): 9 s (4×4×4 k-mesh) and 17 s (200 k-points) on 4 vCPUs (AMD EPYC).", "Our DFT code, r²SCAN single point with band energies, 2 runs (7 atoms, 4×4×4 k-mesh): 11 s (bands at 26 k-points) and 18 s (bands at 62 k-points) on 4 vCPUs (AMD EPYC).", "Our DFT code, HSE06 single point with band energies (7 atoms, 4×4×4 k-mesh, bands at 2 k-points): 56 s on 16 vCPUs (AMD EPYC).", "Our DFT code, r²SCAN single point with band energies (7 atoms, 75 k-points, bands at 4 k-points): 9 s on 4 vCPUs (Intel Xeon 6975P-C).", "Our DFT code, r²SCAN DFPT Γ-point phonons, permittivity and Born charges with their ground state (7 atoms, 75 k-points, 7×7×7 k-mesh for the density and further k-points of its own for the field's response): 2.2 min on 4 vCPUs (AMD EPYC 9R45).", "pydefect, finite-size charge corrections, 28 runs: 2 to 3 s each on 4 vCPUs (Intel Xeon), summing to 63 s.", "Its runs, timed or not, include those on the perfect crystal, and any on an element, but not those behind its hull of competing phases."]}}